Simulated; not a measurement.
{"formula": "ScTiRhPt", "space_group": "F-43m", "property": "Bader charges", "method": {"name": "r²SCAN, with Bader's analysis of the density", "program": "our DFT code", "known_error": "In our tests on over 100 crystals, our DFT code's and VASP's mean charges of an element differed by 0.01 e in the median, and by about 0.3 e at most, in perchlorates, where our DFT code's match a calculation with all the electrons."}, "notes": ["A Bader charge is not an oxidation state: in a salt it's usually smaller, and in an alloy it also counts how the atoms share the space.", "Our own script averages the atoms' charges, and gives any maximum of the density on a bond between two like atoms of a non-metal or metalloid to those atoms.", "Electrons between the atoms, as in an electride, count as an atom's unless the density has a maximum there.", "The values leave out spin–orbit coupling."], "structure": {"cell": {"a": 6.374}, "sites": [["Sc", "4a", 0, 0, 0], ["Ti", "4b", 0.5, 0.5, 0.5], ["Rh", "4c", 0.25, 0.25, 0.25], ["Pt", "4d", 0.75, 0.75, 0.75]], "relaxed_in": "r²SCAN", "starting_structure": "a calculated one from the Alexandria database"}, "values": {"mean_charges_e": {"Sc": 1.63, "Ti": 1.5, "Rh": -1.31, "Pt": -1.82}, "mean_basin_volumes_Å3": {"Sc": 9.6, "Ti": 10.1, "Rh": 21.1, "Pt": 24.0}}, "ground_state": {"method": "r²SCAN", "program": "our DFT code", "energy_above_hull_meV_per_atom": 117, "magnetic_order": "none"}, "run_times": {"this_property": ["Our DFT code, r²SCAN single point with Bader charges (4 atoms, 15×15×15 k-mesh): 22 s on 4 vCPUs (Intel Xeon)."]}}